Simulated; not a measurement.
{"formula": "Ca2(OH)2BrCl", "space_group": "P3m1", "property": "relaxed structure and formation energy", "method": {"name": "r²SCAN", "program": "dft", "known_error": "On oxides and halides in our tests, it missed measured formation enthalpies by 0.07 eV per atom and volumes by 1% on average. Its competing phases and elements may have used any of our builds. Put on one zero, their energies agreed within 0.13 meV per atom in nine of ten, but about one magnetic run in fifty ended in another state."}, "notes": ["A learned potential took the relaxation's first steps, and DFT finished it. No distortion of lower symmetry was looked for, except any that an order of spins or orbitals brings, so the crystal may be unstable against one.", "The hull is built from a list of measured and predicted phases of these elements, in the same method. Most of those were relaxed by a learned potential and then loosely by DFT, which in a few left the potential's cell as it was.", "The formation energy leaves out zero-point energy, which matters with so much hydrogen.", "A label such as Ca1 counts that element's sites, in the structure's order.", "Our list of phases has no other structure of this formula, so none was compared.", "The gap in r²SCAN is typically 20 to 30% too narrow, by our tests."], "values": {"formation_energy_eV_per_atom": -2.267, "energy_above_hull_meV_per_atom": 1, "cohesive_energy_eV_per_atom": 4.41, "band_gap_eV": 5.19, "gap_is_direct": true, "least_direct_gap_eV": 5.19, "density_g_per_cm3": 2.87, "volume_Å3_per_atom": 16.6, "magnetic_order": "none", "dimensions_of_bonding": 3, "is_polar": true, "nearest_neighbours_Å": {"O–H": 0.97, "Ca–O": 2.34, "H–Cl": 2.69, "H–Br": 2.78}, "neighbours": {"Ca1": "3 O at 2.34 Å, 3 Cl at 2.88 Å and 1 Br at 3.24 Å", "Ca2": "3 O at 2.34 Å, 3 Br at 3.00 Å and 1 Cl at 3.07 Å", "O1 and O2": "1 H at 0.97 Å and 3 Ca at 2.34 Å", "H1": "1 O at 0.97 Å, facing 3 Cl at 2.69 Å (O–H···Cl 123°)", "H2": "1 O at 0.97 Å, facing 3 Br at 2.78 Å (O–H···Br 126°)", "Br": "3 H at 2.78 Å (bonded to other atoms) and 4 Ca (3 at 3.00 and 1 at 3.24 Å)", "Cl": "3 H at 2.69 Å (bonded to other atoms) and 4 Ca (3 at 2.88 and 1 at 3.07 Å)"}, "shortest_distances_of_other_pairs_Å": {"Ca–Ca": 3.9}, "lowest_mixture_of_other_formulas": [{"formula": "Ca(OH)Br", "space_group": "P6_3mc", "share_of_atoms": 0.5, "formation_energy_eV_per_atom": -2.185, "structure_is_from": "OQMD"}, {"formula": "Ca(OH)Cl", "space_group": "P6_3mc", "share_of_atoms": 0.5, "formation_energy_eV_per_atom": -2.35, "structure_is_from": "the Materials Project"}], "energy_above_that_mixture_meV_per_atom": 1}, "structure": {"cell": {"a": 3.898, "c": 10.09}, "sites": [["Ca", "1a", 0, 0, 0], ["Ca", "1b", "1/3", "2/3", 0.4823], ["O", "1c", "2/3", "1/3", 0.4199], ["O", "1c", "2/3", "1/3", 0.9367], ["H", "1c", "2/3", "1/3", 0.3241], ["H", "1c", "2/3", "1/3", 0.8408], ["Br", "1a", 0, 0, 0.6789], ["Cl", "1b", "1/3", "2/3", 0.1781]], "relaxed_in": "r²SCAN", "before_relaxation": {"source": "a calculated one from the Open Quantum Materials Database", "space_group": "P3m1", "cell": {"a": 3.879, "c": 10.238}, "sites": [["Ca", "1a", 0, 0, 0], ["Ca", "1b", "1/3", "2/3", 0.491], ["O", "1c", "2/3", "1/3", 0.4256], ["O", "1c", "2/3", "1/3", 0.9336], ["H", "1c", "2/3", "1/3", 0.3303], ["H", "1c", "2/3", "1/3", 0.8377], ["Br", "1a", 0, 0, 0.6825], ["Cl", "1b", "1/3", "2/3", 0.1778]]}}, "notes_on_the_results": {"notes": ["Through its 3 O, 1 Br and 3 Cl, Ca1 shares edges with 6 Ca, and corners with 6 Ca. Through its 3 O, 3 Br and 1 Cl, Ca2 shares edges with 6 Ca, and corners with 6 Ca.", "The formation energy is relative to fcc Ca, O₂ molecules, H₂ molecules, solid Br₂ and Cl₂ molecules.", "No moments survive from a start with parallel spins.", "The band gap is direct, at Γ."]}, "run_times": {"relaxation_and_ground_state": ["The learned potential PET-MAD, first guess at the structure, which DFT may not use (8 atoms): 13 s on 4 vCPUs (AMD EPYC).", "r²SCAN single point, 2 runs (8 atoms): 8 s (72 k-points, spin-polarised) and 10 s (400 k-points) on 4 vCPUs (AMD EPYC).", "r²SCAN relaxation (8 atoms, 72 k-points, 5 steps): 6 s on 4 vCPUs (AMD EPYC).", "r²SCAN single point with band energies, 2 runs (8 atoms, 72 k-points): 5 s (bands at 54 k-points) and 5 s (bands at 3 k-points) on 4 vCPUs (AMD EPYC).", "Together these used 3.1 vCPU-minutes."]}}